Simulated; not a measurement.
{"formula": "C16H20CaO12P2", "space_group": "P-1", "property": "band gap", "method": {"name": "HSE06, without phonons or spin–orbit coupling, but for the values that name the coupling", "program": "dft"}, "notes": ["Coordinates of k are in the reciprocal axes of the conventional cell."], "structure": {"cell": {"a": 5.152, "b": 5.74, "c": 16.487, "alpha": 92.56, "beta": 92.31, "gamma": 93.52}, "sites": [["Ca", "1a", 0, 0, 0], ["H", "2i", -0.0399, 0.4024, 0.8047], ["H", "2i", -0.0272, 0.8202, 0.7617], ["H", "2i", 0.0684, 0.3294, 0.5222], ["H", "2i", 0.1002, 0.0762, 0.6509], ["H", "2i", 0.2331, 0.2357, 0.7906], ["H", "2i", 0.3395, 0.8112, 0.1148], ["H", "2i", 0.3009, 0.4465, 0.0546], ["H", "2i", 0.4698, 0.0609, 0.1069], ["H", "2i", 0.4477, 0.6481, 0.3074], ["H", "2i", 0.4585, 0.975, 0.5635], ["C", "2i", 0.13, 0.7755, 0.723], ["C", "2i", 0.1719, 0.4132, 0.8012], ["C", "2i", 0.2026, 0.9199, 0.6613], ["C", "2i", 0.2662, 0.4153, 0.4307], ["C", "2i", 0.2554, 0.5699, 0.7353], ["C", "2i", 0.4022, 0.8622, 0.6114], ["C", "2i", 0.4544, 0.5121, 0.6853], ["C", "2i", 0.4726, 0.3432, 0.3769], ["P", "2i", 0.2981, 0.5153, 0.9004], ["O", "2i", 0.1552, 0.5976, 0.4218], ["O", "2i", 0.2031, 0.3469, 0.963], ["O", "2i", 0.2147, 0.2719, 0.4886], ["O", "2i", 0.2471, 0.7678, 0.9189], ["O", "2i", 0.3009, 0.9746, 0.1112], ["O", "2i", 0.3946, 0.5039, 0.1071]], "relaxed_in": "r²SCAN+rVV10", "starting_structure": "a measured one from the Crystallography Open Database"}, "values": {"band_gap_eV": 4.25, "gap_type": "direct", "valence_top_at": "zone-boundary point k = (−0.5, 0.5, 0.5)", "conduction_bottom_at": "zone-boundary point k = (−0.5, 0.5, 0.5)", "least_direct_gap_eV": 4.25, "band_gap_with_spin_orbit_eV": 4.25}, "ground_state": {"method": "r²SCAN+rVV10", "program": "dft", "energy_above_hull_meV_per_atom": 120, "band_gap_eV": 3.47, "magnetic_order": "none"}, "notes_on_the_results": {"notes": ["The conduction bands are as low at the zone-boundary point k = (0.5, −0.5, 0), to within 0.01 eV.", "Spin–orbit coupling doesn't change the gap in r²SCAN on this structure, and so is taken not to change HSE06's."], "on_the_method": {"known_error": "In our tests on crystals other than halides to which it gave 4 to 6 eV, HSE06 missed 14 measured band gaps by 0.4 eV on average, nearly always too narrow, and 28 edges of absorption by as much, either way."}}, "run_times": {"this_property": ["HSE06 single point with band energies (51 atoms, 12 k-points, bands at 7 k-points): 42 s on 16 vCPUs (AMD EPYC).", "r²SCAN single point, 2 runs (51 atoms): 9 s (18 k-points) and 20 s (98 k-points) on 16 vCPUs (AMD EPYC).", "r²SCAN single point with band energies, 3 runs (51 atoms, 18 k-points): from 16 s (bands at 45 k-points) to 24 s (bands at 79 k-points) on 16 vCPUs (AMD EPYC), summing to 57 s.", "r²SCAN+SOC single point with band energies (51 atoms, 18 k-points, with a search for the band edges over many further k-points): 45 s on 16 vCPUs (AMD EPYC).", "Together these used 46 vCPU-minutes.", "Of these, the runs added for a study of the band edges with spin–orbit coupling (methods run: r²SCAN, r²SCAN+SOC) used 35 vCPU-minutes.", "A calculation may also rest on runs that weren't added for it."]}}